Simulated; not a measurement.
{"formula": "Ti5IrZn2", "space_group": "I4/mmm", "property": "electric field gradients and quadrupole couplings", "method": {"name": "r²SCAN", "program": "dft", "known_error": "These runs use the DFT code's usual PAW data, as the ground state did."}, "notes": ["The gradients are for atoms at rest. Vzz is the tensor's principal value of largest size. A coupling is the size of eQVzz/h, for the isotope's tabulated quadrupole moment Q (Stone, IAEA, INDC(NDS)-0833, 2021). A site's number counts its element's sites in the structure's order.", "Spin–orbit coupling is left out, which can move the gradients at and beside Ir. In our tests it moved some heavy elements' by next to nothing, and Bi's in Bi₂Se₃ by over half.", "The remaining notes are on the crystal's structure and ground state.", "r²SCAN can give a metal moments that are too large, or that the real one lacks, and can choose the wrong order."], "caution": "Some of these results are doubtful; see the notes after them.", "structure": {"cell": {"a": 4.458, "c": 12.477}, "sites": [["Ti", "2a", 0, 0, 0], ["Ti", "8g", 0, 0.5, 0.1241], ["Ir", "2b", 0, 0, 0.5], ["Zn", "4e", 0, 0, 0.2463]], "relaxed_in": "r²SCAN", "starting_structure": "a calculated one from the Alexandria database"}, "values": {"sites": {"Ti1": {"Vzz_1e21_V_per_m2": 0.46, "asymmetry": 0.09, "isotope": "49Ti", "quadrupole_coupling_size_MHz": 2.77, "highest_NQR_line_MHz": 0.593}, "Ti2": {"Vzz_1e21_V_per_m2": 1.47, "asymmetry": 0.68, "isotope": "49Ti", "quadrupole_coupling_size_MHz": 8.75, "highest_NQR_line_MHz": 1.78}, "Ir": {"Vzz_1e21_V_per_m2": 16.3, "asymmetry": 0.01, "Vzz_axis": "along c", "isotope": "191Ir", "quadrupole_coupling_size_MHz": 322, "highest_NQR_line_MHz": 161}, "Zn": {"Vzz_1e21_V_per_m2": 0.47, "asymmetry": 0.13, "isotope": "67Zn", "quadrupole_coupling_size_MHz": 1.38, "highest_NQR_line_MHz": 0.412}}}, "ground_state": {"method": "r²SCAN", "program": "dft", "energy_above_hull_meV_per_atom": 40, "magnetic_order": "antiferromagnetic"}, "notes_on_the_results": {"notes": ["By Löwdin's projections in the DFT code, Ir's d orbitals hold 7.94 electrons, and dxy + dx²−y² − (dxz + dyz)/2 − dz² is −0.02, with z along the axis of Vzz. These counts move charge from anions to cations, so they compare only between sites with like neighbours, and to about 0.03 electron. A positive imbalance makes Vzz more positive, but uneven p orbitals, which aren't counted, often outweigh it.", "The gradient at Ir is less sure than the known error says.", "At Ti1, Ti2 and Zn, a coarser mesh of k-points may change the gradient by up to a quarter, or by 0.04 × 10²¹ V/m² where it is small.", "The gradients are those of the magnetic state, whose order, uneven filling of the orbitals or slight distortion can give a site a gradient or an asymmetry that the structure's symmetry forbids. Where it makes a site's atoms differ, the largest is given. Vzz runs from +0.99 to +1.47 at Ti2. An NQR line leaves out the hyperfine field of that order, which would split it."]}, "run_times": {"this_property": ["r²SCAN single point with electric field gradients (16 atoms, 875 k-points, spin-polarised): 4.2 min on 16 vCPUs (Intel Xeon).", "r²SCAN single point with electric field gradients on a coarser k-mesh as a check (16 atoms, 392 k-points, spin-polarised): 99 s on 16 vCPUs (Intel Xeon).", "r²SCAN single point (16 atoms, 392 k-points, spin-polarised): 52 s on 16 vCPUs (AMD EPYC).", "Together these used 1.8 vCPU-hours."]}}